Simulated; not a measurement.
{"formula": "La5AuSn2", "space_group": "Pbam", "property": "electric field gradients and quadrupole couplings", "method": {"name": "r²SCAN", "program": "dft", "known_error": "These runs use's own PAW data, which differ from the ground state's."}, "notes": ["The gradients are for atoms at rest. Vzz is the tensor's principal value of largest size. A coupling is the size of eQVzz/h, for the isotope's tabulated quadrupole moment Q (Stone, IAEA, INDC(NDS)-0833, 2021). A site's number counts its element's sites in the structure's order.", "Spin–orbit coupling is left out, which can move the gradients at and beside Au and Sn. In our tests it moved some heavy elements' by next to nothing, and Bi's in Bi₂Se₃ by over half.", "At La1, La2, La3 and Sn, a coarser mesh of k-points may change the gradient by up to a quarter, or by 0.04 × 10²¹ V/m² where it is small."], "caution": "Some of these results are doubtful; see the notes after them.", "values": {"sites": {"La1": {"Vzz_1e21_V_per_m2": 21.7, "asymmetry": 0.35, "isotope": "139La", "quadrupole_coupling_size_MHz": 108, "highest_NQR_line_MHz": 22.9}, "La2": {"Vzz_1e21_V_per_m2": 6.09, "asymmetry": 0.73, "isotope": "139La", "quadrupole_coupling_size_MHz": 30.3, "highest_NQR_line_MHz": 6.13}, "La3": {"Vzz_1e21_V_per_m2": 6.05, "asymmetry": 0.38, "isotope": "139La", "quadrupole_coupling_size_MHz": 30.1, "highest_NQR_line_MHz": 6.36}, "Au": {"Vzz_1e21_V_per_m2": -14.6, "asymmetry": 0.22, "Vzz_axis": "towards a neighbouring La", "isotope": "197Au", "quadrupole_coupling_size_MHz": 193, "highest_NQR_line_MHz": 97.1}, "Sn": {"Vzz_1e21_V_per_m2": -4.63, "asymmetry": 0.86}}}, "structure": {"cell": {"a": 8.362, "b": 13.019, "c": 4.881}, "sites": [["La", "2a", 0, 0, 0], ["La", "4g", 0.1579, 0.2837, 0], ["La", "4h", 0.1873, 0.5655, 0.5], ["Au", "2c", 0, 0.5, 0], ["Sn", "4h", 0.0689, 0.8292, 0.5]], "relaxed_in": "r²SCAN", "starting_structure": "a calculated one from the Alexandria database"}, "ground_state": {"method": "r²SCAN", "program": "dft", "energy_above_hull_meV_per_atom": 12, "magnetic_order": "none"}, "notes_on_the_results": {"notes": ["By Löwdin's projections in the DFT code, Au's d orbitals hold 9.47 electrons, and dxy + dx²−y² − (dxz + dyz)/2 − dz² is 0.00, with z along the axis of Vzz. These counts move charge from anions to cations, so they compare only between sites with like neighbours, and to about 0.03 electron. A positive imbalance makes Vzz more positive, but uneven p orbitals, which aren't counted, often outweigh it.", "The gradient at Au is less sure than the known error says. Those of linear gold(I) were 11 to 38% too small, and those of square-planar gold(III) up to 1.9 mm/s off, most of all where the measured one is near zero.", "Where the asymmetry is near 1, Vzz's sign and axis say little.", "The remaining notes are on the crystal's structure and ground state.", "The crystal lies 12 meV per atom above another structure of this formula, one built by analogy with a form of La₅CoSn₂, in space group Pnma."]}, "run_times": {"this_property": ["r²SCAN single point with electric field gradients (16 atoms, 360 k-points): 4.7 min on 4 vCPUs (Intel Xeon).", "r²SCAN single point with electric field gradients on a coarser k-mesh as a check (16 atoms, 180 k-points): 63 s on 4 vCPUs (Intel Xeon).", "r²SCAN single point (16 atoms, 180 k-points): 33 s on 16 vCPUs (AMD EPYC).", "Together these used 32 vCPU-minutes."]}}